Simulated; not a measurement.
{"series": "Selective deposition: a molecule's loss from a layer of BuNH₂ [butylamine] on bare Ru(0001), by each co-reactant", "what_changes": "the co-reactant", "about": "These values are gathered from the members' own records, and the series may have further members that aren't given here. A pair of members is compared in the methods that have both. The methods disagree on it if two put it in opposite orders, each by more than any stated margin, and it's otherwise too close to tell if one is within that margin. Signs are counted likewise. A percentage is null where the mean size is within the margin. Agreement between methods doesn't show that they're right.", "quantities": [{"quantity": "the energy of the fastest reaction's top, from the reactants, in eV", "methods_and_checks": ["Each member is the first loss from one small, full layer, of a molecule from its better-held half (or of the nearest pairs, for a disulfide). A molecule's going back as it came is left out of the losses by heat. Which sorts were searched depends on what lies near those molecules, such as a proton of the face's, so a difference between members may be their packings' doing. A lower path, or another reaction altogether, may exist. Plane-wave PAW DFT on slabs in the DFT code. Learned potentials proposed the structures, r²SCAN+rVV10 converged them, and any other method is a single point on those. Energies have no zero-point terms. The fastest of the searched reactions is taken for each member, by transition-state theory at 250 °C and 10 Pa, so its sort can change along the series. No rate can exceed the gas's collisions with a site. A star marks what is bound to the surface, and an amorphous face is one small patch, whose sites may not be typical. A product can fall back until its by-product leaves, or until a further step uses it up, which is assumed to take a second. An H atom that splits off an arriving molecule on a metal is assumed not to return. This method's transition states missed our check against measurements: r²SCAN+rVV10 put 18 of 19, mostly of small molecules on silicon and metals, lower against the gas than experiments do, and was off by 0.38 eV on average (76% of their mean size, or 3.7 decades in a rate at 250 °C), and rev-vdW-DF2 by 0.30 eV (59%). A second check judged r²SCAN+rVV10's mean errors by pass marks that we fixed beforehand. Its measurements are mostly of small molecules, and its desorptions mostly of weakly bound ones, near 200 K. The 55 free-energy barriers to desorption from metals were 22% off, mostly too high, which passes, but is no better than guessing one value for all (rev-vdW-DF2 was 30% off, mostly too low, and misses). Without Au and Ag r²SCAN+rVV10's error is 32%, which would miss. The 31 on bare oxides and graphite were 18% off, which passes (rev-vdW-DF2 was 29% off, and misses). The 20 prefactors of desorption were 1.5 decades off, mostly too high, which only just passes, but is no better than guessing one value for all. The 16 free-energy barriers to a first reaction on metals were 26% off, mostly too low, which misses (rev-vdW-DF2 was 26% off, mostly too low, and misses). The 14 free-energy barriers to a layer's decomposition on metals were 51% off, mostly too high, which misses, and is no better than guessing one value for all (rev-vdW-DF2 was 50% off, and misses). The worst was four times too high, in a perfect layer that left its fragments no free site, and 3 more layers gave no value. The 10 chances that a precursor reacts at a collision were 4.2 decades off, too high in 8, which misses, and is no better than guessing one value for all (rev-vdW-DF2 was 4.0 decades off, too high in 8, and misses). About half of those references are our estimates from the dose that saturates a face, whereas the calculation is for its best site. The 12 chances that H₂ or CH₄ reacts at a collision with a metal were 1.6 decades off, too high in 12, which passes (rev-vdW-DF2 was 1.0 decades off, too high in 10, and passes). The 43 full layers' densities were 27% off, which misses. On metals the outcome was right for 42 of 43 molecules that react on heating, and 18 of 27 that leave whole, which misses. Another 5 of its slowest cases hadn't ended. No rate was checked for a precursor of Mo, Ru or Hf, on a native oxide, or for any precursor on a layer. These are calculated steps on ideal slabs, and no forecast of whether or where a film grows, even where the methods agree. A rule that we built on such steps called 22 of 50 published cases of selective deposition rightly (44%), where always saying “no selectivity” gets 25."], "members": [{"member": "H₂O [water]", "note": "C₄H₁₀N* + H₂O → BuNH₂ + OH*. A stretch of its way has no located saddle, and a higher one may lie there. In r²SCAN+rVV10 its products lie 0.20 eV above that top, which can matter more to its rate. Its cell is the wider one. The layer is crowded, in that its weakest molecule gains 0.6 eV less than a lone one in r²SCAN+rVV10. Any one molecule's loss can relieve that, so a fast loss may only thin the layer.", "r²SCAN+rVV10": 0.15, "rev-vdW-DF2": 0.27, "optB88-vdW": 0.28}]}, {"quantity": "the fastest reaction's effective free-energy barrier G at 250 °C and 10 Pa, in eV, such that its rate for a site is (kT/h) exp(−G/kT)"}]}